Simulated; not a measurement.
{"formula": "BaCaAlF7", "space_group": "P2/c", "property": "dielectric response", "method": {"name": "r²SCAN perturbation theory, at 0 K", "program": "dft", "known_error": "In our tests against measurements, in r²SCAN, electronic permittivities of main-group and closed-shell compounds were typically 4% too high (65 crystals), and static ones under 20 were 4% off (85, mostly measured at room temperature)."}, "notes": ["The indices and the reflectance, at normal incidence, hold well below the gap and above the vibrations, and the polarisability is by Clausius and Mossotti's relation. A single permittivity is a mean over directions, and the single index and the reflectance follow from the mean electronic permittivity. The principal indices are listed lowest first, and the birefringence is their spread.", "Tensors have x along a and y in the plane of a and b, and a Born tensor is that of the atom at its site's listed position, with a row for each direction of the field. An element's sites are numbered in the structure's order.", "The listed frequencies are harmonic, at Γ and transverse, with each degenerate set given once. Stability away from Γ wasn't calculated.", "The remaining notes are on the crystal's structure and ground state.", "The gap of a halide in r²SCAN is typically 25 to 35% too narrow, by our tests."], "structure": {"cell": {"a": 5.349, "b": 5.366, "c": 19.323, "beta": 103.73}, "sites": [["Ba", "4g", 0.1822, 0.2389, 0.4325], ["Ca", "2e", 0, 0.6784, 0.25], ["Ca", "2f", 0.5, 0.2051, 0.25], ["Al", "4g", 0.3183, 0.226, 0.6195], ["F", "4g", 0.0041, 0.282, 0.5606], ["F", "4g", 0.1581, 0.0304, 0.6756], ["F", "4g", 0.224, 0.3612, 0.3079], ["F", "4g", 0.2619, 0.4848, 0.674], ["F", "4g", 0.3398, 0.0464, 0.0658], ["F", "4g", 0.3838, 0.8604, 0.3188], ["F", "4g", 0.4639, 0.4076, 0.5641]], "relaxed_in": "r²SCAN", "starting_structure": "a measured one from the Crystallography Open Database"}, "values": {"static_permittivity": 8.42, "electronic_permittivity": 2.2, "ionic_permittivity": 6.22, "refractive_index": 1.48, "principal_refractive_indices": [1.478, 1.478, 1.493], "birefringence": 0.015, "reflectance_below_the_gap": 0.038, "electronic_polarisability_Å3_per_formula_unit": 9.19, "static_permittivity_tensor": [[8.45, 0, -0.04], [0, 8.59, 0], [-0.04, 0, 8.21]], "electronic_permittivity_tensor": [[2.19, 0, -0.02], [0, 2.19, 0], [-0.02, 0, 2.22]], "born_charges_e": [{"site": "Ba", "mean": 2.64, "tensor": [[2.58, 0.14, -0.06], [0.14, 2.55, -0.02], [-0.06, -0.03, 2.79]]}, {"site": "Ca1", "mean": 2.38, "tensor": [[2.42, 0, 0.05], [0, 2.38, 0], [0.05, 0, 2.33]]}, {"site": "Ca2", "mean": 2.38, "tensor": [[2.41, 0, -0.11], [0, 2.4, 0], [-0.13, 0, 2.34]]}, {"site": "Al", "mean": 2.82, "tensor": [[2.75, -0.04, -0.04], [-0.02, 2.78, -0.02], [0, 0.01, 2.93]]}, {"site": "F1", "mean": -1.12, "tensor": [[-1.1, 0.13, -0.06], [0.1, -1.18, 0.02], [-0.07, 0.02, -1.09]]}, {"site": "F2", "mean": -1.11, "tensor": [[-1.07, -0.04, 0.04], [-0.04, -1.1, 0.02], [0.03, 0.02, -1.16]]}, {"site": "F3", "mean": -1.22, "tensor": [[-1.16, 0.21, 0.21], [0.19, -1.09, 0.18], [0.22, 0.2, -1.4]]}, {"site": "F4", "mean": -1.09, "tensor": [[-0.98, 0.01, 0.07], [0.01, -1.17, -0.22], [0.07, -0.22, -1.12]]}, {"site": "F5", "mean": -1.12, "tensor": [[-1.19, -0.12, 0.04], [-0.14, -1.12, 0.08], [0.03, 0.08, -1.04]]}, {"site": "F6", "mean": -1.08, "tensor": [[-1.16, -0.05, -0.23], [-0.06, -0.98, 0.06], [-0.24, 0.08, -1.12]]}, {"site": "F7", "mean": -1.1, "tensor": [[-1.09, -0.34, 0.06], [-0.34, -1.08, 0.05], [0.05, 0.04, -1.12]]}], "infrared_active_frequencies_cm-1": [43, 43, 76, 76, 86, 88, 97, 119, 128, 128, 139, 143, 149, 149, 159, 172, 173, 197, 197, 201, 227, 231, 231, 235, 241, 242, 243, 251, 262, 310, 319, 330, 330, 340, 345, 357, 361, 370, 378, 382, 384, 385, 386, 395, 401, 416, 422, 424, 430, 536, 536, 573, 583, 584, 589, 625, 678], "permittivity_that_each_adds": [0.27, 0.26, 0.32, 0.43, 0.14, 0.06, 0.0, 0.39, 0.26, 0.95, 0.14, 0.27, 0.2, 0.13, 0.01, 0.01, 0.05, 0.17, 0.22, 0.16, 0.03, 0.14, 0.12, 0.02, 0.06, 0.0, 0.08, 0.21, 0.03, 0.05, 0.0, 0.01, 0.02, 0.07, 0.01, 0.04, 0.0, 0.04, 0.06, 0.15, 0.02, 0.08, 0.04, 0.02, 0.0, 0.01, 0.0, 0.01, 0.0, 0.01, 0.01, 0.12, 0.03, 0.06, 0.11, 0.1, 0.0], "other_optical_frequencies_cm-1": [42, 42, 69, 72, 79, 82, 88, 88, 92, 104, 121, 124, 127, 134, 134, 144, 144, 160, 162, 175, 195, 199, 202, 231, 232, 235, 241, 242, 245, 248, 257, 267, 319, 322, 332, 332, 344, 346, 352, 357, 370, 378, 383, 385, 390, 391, 392, 405, 416, 417, 429, 432, 538, 539, 580, 581, 598, 602, 679, 679], "highest_polar_longitudinal_frequency_cm-1": 688}, "ground_state": {"method": "r²SCAN", "program": "dft", "energy_above_hull_meV_per_atom": 0, "magnetic_order": "none"}, "notes_on_the_results": {"notes": ["Of the 6.22 that the ions add to the mean permittivity, 0.95 comes from the vibration at 128 cm⁻¹ (kinetic energy 55% F and 38% Ba). The lowest vibration that adds 0.1 or more is at 43 cm⁻¹ (72% Ba and 24% F), and adds 0.27. The polar vibrations' mean frequency, weighted by what each adds and taken over inverse squares, is 100 cm⁻¹.", "The lowest optical vibration's kinetic energy is 52% F, 20% Ca and 18% Ba, and the highest one's 57% Al and 42% F.", "The structure's symmetry forbids piezoelectricity."]}, "run_times": {"this_property": ["r²SCAN DFPT Γ-point phonons, permittivity and Born charges with their ground state (40 atoms, 18 k-points, further k-points of its own for the field's response): 2.8 min on 16 vCPUs (AMD EPYC)."]}}